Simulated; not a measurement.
{"formula": "LaGe5", "space_group": "Immm", "property": "orbital make-up of the electronic states", "method": {"name": "r²SCAN, with Löwdin's projections of the states", "program": "our DFT code", "known_error": "In our tests on 61 crystals, our DFT code and VASP agreed within 0.05 eV on a centre and 1 point on a share nine times in ten, but another choice of orbitals often changes a share by 10 to 60% of itself, and typically moves a centre by 0.1 eV, or by 0.3 for an early metal's d and 0.7 for a metal's p."}, "notes": ["Our DFT code projects the states on free atoms' orbitals, made orthogonal by Löwdin's method, and our own script averages over energy, so counts and shares are approximate.", "A shell's centre is the mean energy of the middle 80% of its filled states, over all its element's atoms, and its marks are the means around their 10% and 90% points. Its count includes its share of the bonds, so a formally empty shell has one too.", "Energies are from the Fermi level, and states are counted down to −12 eV, or −17 for La 5d, Ge 4s and Ge 4p. A shell may have gaps between its marks, so its centre is a mean and needn't be a level. Weight in a distant band can pull a mark far out, and the centre too.", "Densities of states are of both spins, and are converged to about 5%, except beside narrow peaks and in dips. Those at the Fermi level are averaged over about 0.1 eV, so beside a steep edge they take in its tail.", "The rest of the states lies in shells that aren't named, such as most elements' outer s, or in no orbital, as between the atoms. Most metals' empty p shells aren't projected on, so their neighbours' counts and shares take in part of that weight.", "The d shell of La is wide enough to take in part of the neighbours' states, so its weight in the filled states and at the Fermi level can be too high.", "The f shell of La is empty in the free atom, so its count is mixed in from other states, and its weight in the filled states and at the Fermi level depends much on the projection."], "structure": {"cell": {"a": 3.981, "b": 6.33, "c": 10.085}, "sites": [["La", "2a", 0, 0, 0], ["Ge", "2d", 0.5, 0, 0.5], ["Ge", "8l", 0, 0.1979, 0.3268]], "relaxed_in": "r²SCAN", "starting_structure": "a calculated one from the Materials Project"}, "values": {"filled_shells": {"La 5d": {"electrons_per_atom": 2.2, "centre_eV": -2.82, "lower_mark_eV": -8.7, "upper_mark_eV": -0.5}, "La 4f": {"electrons_per_atom": 0.2, "centre_eV": -1.32, "lower_mark_eV": -5.2, "upper_mark_eV": -0.2}, "Ge 4s": {"electrons_per_atom": 1.4, "centre_eV": -8.11, "lower_mark_eV": -11.4, "upper_mark_eV": -3.1}, "Ge 4p": {"electrons_per_atom": 2.5, "centre_eV": -3.32, "lower_mark_eV": -9.0, "upper_mark_eV": -0.8}}, "states_at_the_fermi_level_per_eV_per_atom": 0.43, "mean_states_per_eV_per_atom_in_ranges_from_the_fermi_level": {"−1.5 to 0 eV": 0.43, "−0.3 to 0 eV": 0.4, "0 to 0.3 eV": 0.4, "0 to 1.5 eV": 0.37}, "shares_at_the_fermi_level_percent": {"Ge 4p": 63, "La 5d": 17, "Ge 4s": 10, "La 4f": 6, "the rest": 3}, "states_at_the_fermi_level_per_eV_per_atom_of_its_element": {"La 5d": 0.44, "La 4f": 0.16, "Ge 4s": 0.052, "Ge 4p": 0.32}}, "ground_state": {"method": "r²SCAN", "program": "our DFT code", "energy_above_hull_meV_per_atom": 117, "magnetic_order": "none"}, "notes_on_the_results": {"notes": ["Within 1.5 eV of the Fermi level the density of states, per eV and atom and averaged over about 0.1 eV, is highest (0.60) at the lower end of that range. Within 1.5 eV of the Fermi level it is lowest (0.30) at +0.45 eV."]}, "run_times": {"this_property": ["Our DFT code, r²SCAN single point with density of states (6 atoms, 11×11×11 k-mesh, 19×19×19 k-mesh for the density of states): 32 s on 16 vCPUs (AMD EPYC)."]}}